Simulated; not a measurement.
{"formula": "Zn2SnGeAs4", "space_group": "I-4", "property": "Raman spectrum", "method": {"name": "harmonic modes at Γ, from force constants, Born charges and Raman tensors by perturbation theory in r²SCAN, with Placzek's formula for a powder's areas at 532 nm and 300 K, off resonance", "program": "The DFT code, with our own scripts for the modes, their symmetries and their areas", "known_error": "In our tests on 40 insulators, half of 110 measured Raman lines were met within 1.4%, and nine in ten within 7%."}, "notes": ["Strongest means of largest area. Widths aren't calculated, and a narrow line may stand taller.", "Stability away from Γ wasn't calculated.", "The values leave out spin–orbit coupling."], "caution": "Some of these results are doubtful; see the notes after them.", "values": {"lines_allowed_by_symmetry": 15, "strongest_line_cm-1": null, "strongest_line_percent_of_area": null, "strongest_line_efficiency_1e-9_per_cm_per_sr": null, "total_efficiency_1e-9_per_cm_per_sr": null, "lines": [{"frequency_cm-1": 70, "symmetry": "E", "area_percent_of_strongest": null, "kinetic_energy_and_motion": "As 40%, Zn 37%, Sn 16%"}, {"frequency_cm-1": 87, "symmetry": "B", "area_percent_of_strongest": null, "kinetic_energy_and_motion": "Zn 35%, Sn 34%, As 30%"}, {"frequency_cm-1": 97, "symmetry": "B", "area_percent_of_strongest": null, "kinetic_energy_and_motion": "Zn 46%, As 31%, Ge 22%"}, {"frequency_cm-1": 100, "symmetry": "E", "area_percent_of_strongest": null, "kinetic_energy_and_motion": "As 40%, Zn 26%, Sn 19%"}, {"frequency_cm-1": 174, "symmetry": "E", "area_percent_of_strongest": null, "kinetic_energy_and_motion": "Zn 67%; stretches Zn–As"}, {"frequency_cm-1": 187, "symmetry": "A", "area_percent_of_strongest": null, "kinetic_energy_and_motion": "As 100%"}, {"frequency_cm-1": 190, "symmetry": "A", "area_percent_of_strongest": null, "kinetic_energy_and_motion": "As 100%"}, {"frequency_cm-1": 204, "symmetry": "B", "area_percent_of_strongest": null, "kinetic_energy_and_motion": "Zn 46%, Sn 28%, Ge 16%"}, {"frequency_cm-1": 208, "symmetry": "A", "area_percent_of_strongest": null, "kinetic_energy_and_motion": "As 100%"}, {"frequency_cm-1": 223, "symmetry": "E", "area_percent_of_strongest": null, "kinetic_energy_and_motion": "As 60%, Zn 33%; stretches Zn–As"}, {"frequency_cm-1": 230, "symmetry": "B", "area_percent_of_strongest": null, "kinetic_energy_and_motion": "As 64%, Zn 27%; stretches Zn–As"}, {"frequency_cm-1": 232, "symmetry": "E", "area_percent_of_strongest": null, "kinetic_energy_and_motion": "As 62%, Sn 24%"}, {"frequency_cm-1": 246, "symmetry": "B", "area_percent_of_strongest": null, "kinetic_energy_and_motion": "As 69%, Zn 19%; stretches Zn–As"}, {"frequency_cm-1": 257, "symmetry": "B", "area_percent_of_strongest": null, "kinetic_energy_and_motion": "As 49%, Ge 45%; stretches Ge–As"}, {"frequency_cm-1": 257, "symmetry": "E", "area_percent_of_strongest": null, "kinetic_energy_and_motion": "Ge 51%, As 45%; stretches Ge–As"}], "optical_modes_by_where_symmetry_allows_them": {"Raman": "3A", "Raman and infrared": "6B + 6E"}, "mean_electronic_permittivity": 13.77}, "structure": {"cell": {"a": 5.768, "c": 11.494}, "sites": [["Zn", "2a", 0, 0, 0], ["Zn", "2c", 0, 0.5, 0.25], ["Sn", "2b", 0, 0, 0.5], ["Ge", "2d", 0, 0.5, 0.75], ["As", "8g", 0.236, 0.2392, 0.8698]], "relaxed_in": "r²SCAN", "starting_structure": "a calculated one from the Open Quantum Materials Database"}, "ground_state": {"method": "r²SCAN", "program": "dft", "energy_above_hull_meV_per_atom": 6, "magnetic_order": "none"}, "notes_on_the_results": {"notes": ["In r²SCAN the least direct gap is only 0.48 eV, which is too small for us to rely on a response of third order. So the lines' areas are unsettled, and nothing that rests on them counts as a value.", "By the unsettled areas, the line of largest area, at 257 cm⁻¹ and of symmetry E, has an efficiency of 11321 × 10⁻⁹ per cm and steradian, and 21% of the area of all the transverse lines. Together, they have 54206 in the same unit.", "The line at 190 cm⁻¹ is 86% as strong as the strongest, so a small error could make them change places.", "A spectrum might not resolve the strongest and the line at 257.1 cm⁻¹. As one line, they would have an efficiency of 17407 × 10⁻⁹ per cm and steradian, but only vibrations that symmetry makes equal count as one line here.", "With a least direct gap of only 0.48 eV in r²SCAN, the Raman strengths are rough, and in our test a gap of 1.2 eV gave ZnO the wrong strongest line. They grow fast as a gap narrows, so any error in the gap shows in them, and a laser of 2.33 eV that is near the real gap, or above it, gives other strengths, by resonance.", "Polar modes are given at their transverse frequencies, with only the Raman area that is scattered within about 15 cm⁻¹ of those. Their longitudinal and oblique waves scatter at other frequencies, up to 268 cm⁻¹, and are left out of the lines, the total and the shares.", "The remaining notes are on the crystal's structure and ground state.", "In r²SCAN, a gap as narrow as this crystal's is often half the real one, or less."]}, "run_times": {"this_property": ["r²SCAN DFPT Γ-point phonons, permittivity and Born charges with their ground state (8 atoms, 200 k-points, further k-points of its own for the field's response): 2.3 min on 16 vCPUs (AMD EPYC).", "r²SCAN DFPT Raman tensors and χ⁽²⁾ with their ground state (8 atoms, 4×4×4 k-mesh, 9×9×9 k-mesh for the density and further k-points of its own for the field's response): 25 min on 16 vCPUs (AMD EPYC).", "Together these used 7.3 vCPU-hours."]}}